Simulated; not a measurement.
{"material": "perovskite BaZrO₃ with 1 Ba for Zr and 1 O vacancy in 8 formula units, in the lowest arrangement found, stress-free", "wanted": "its permittivity, soft modes and gap, as a capacitor's dielectric", "series": ["perovskite BaZrO₃ with 1 M for Zr and 1 O vacancy in 8 formula units, in the lowest arrangement found, stress-free: M changes"], "method": "Plane-wave PAW DFT in VASP 6.6.1 (a patched build, r10), at 0 K and without spin, in a neutral periodic cell, Ba₉Zr₇O₂₃. It has a cutoff of 600 eV, mostly the GW potentials, a correction for Pulay stress, and 8 k-points, moved a quarter of a step off Γ. The learned potential PET-MAD relaxed all 3 distinct arrangements of the added and missing atoms. It then searched for distortions from 40 shaken starts, and PBEsol relaxed its lowest 2 minima and went on from the lowest. Each functional relaxed the atoms and the lattice itself, and went on downhill wherever a vibration at Γ was unstable, alone or with a strain, whose stiffness was taken from the learned potential. So only distortions with this cell's period were tried. Force constants are by central differences: along all 114 directions in PBEsol, and along the soft and polar ones (22 in r²SCAN+rVV10 and 27 in the LDA) in the others, with PBEsol's between the rest. Optical permittivities and Born charges are by perturbation theory, which VASP doesn't have for meta-GGAs. So each permittivity that is labelled r²SCAN+rVV10 has that functional's structure and forces, but PBEsol's optical part and Born charges on that structure. For fields of 1 MV/cm, the atoms are relaxed at fixed strain under the field's forces on their zero-field Born charges, with the symmetry that the field leaves. Gaps are on a finer mesh through Γ. A hybrid's is for the r²SCAN+rVV10 structure, as PBEsol's gap there plus the hybrid's change from it on a coarse mesh. The dielectric-dependent hybrid is PBE0 with its share of exact exchange set to 1 over PBEsol's mean optical permittivity there.", "definitions": "Permittivities are relative and at fixed strain, for one domain with classical ions at 0 K, and have no part from moving walls, hopping defects or carriers. a, b and c are the conventional axes of the ideal perovskite structure, as this cell deforms them. Where it shears them, values along a, b and c are along the three perpendicular directions that lie nearest to them. A mean is a third of the trace. A numerical range is for every force constant being 0.1 eV/Å² stiffer or softer, and a permittivity is given as over a value where a direction that carries a dipole is too flat to resolve. The permittivity between two fields is the change in electric displacement over the change in field, each applied to the relaxed cell. An axis's soft mode is the lowest transverse vibration that gives at least a tenth of the ions' permittivity along it, or else the one that gives most. Where several give about a tenth, a slight change in the forces can change which that is. A negative frequency is an imaginary one. A polar distortion is one that allows a polarisation which the ions on their ideal sites wouldn't, and may be only a dopant's off-centring. Shifts are from the nearest ideal sites, less the anions' mean shift. Their polarisation has no part from the electrons, and includes that of the atoms that move around a dopant or vacancy, which isn't ferroelectricity. Space groups hold within 0.012 Å, and coordinations are Hoppe's effective ones. A cell's framework is the bonds of the cations on Zr's sites, up to 1.3 times each one's mean length. The cell counts as its phase while it keeps most of the ideal framework's bonds, gains few others, and keeps roughly its shape, so it may be tilted, distorted, or rebuilt around a dopant.", "known_errors": ["Against measurements, where the first method is judged by marks that were set beforehand. In these checks alone, a cell with any polar distortion counts as having a 1/ε of 0, since none of the measured crystals is ferroelectric.", "1/ε of zirconates, hafnates, scandates and like perovskites at room temperature, in r²SCAN+rVV10, PBEsol and the LDA: 22 values are off by a mean 10%, 13% and 11%, or with signs −2.5%, −8% and −2.3% (mark 20%). That passes.", "1/ε between undoped oxides or their axes, in r²SCAN+rVV10, PBEsol and the LDA: 20 changes are off by 23%, 24% and 26% of their mean size (mark 50%); the sign is right in 20, 20 and 20 of 20 (mark 80%). That passes. Scored again afterwards, with each polar cell's own permittivity: 20 changes are off by 24%, 26% and 26% of their mean size; the sign is right in 20, 19 and 20 of 20.", "1/ε with doping or alloying, in rutile, perovskites and MgO, where Al in rutile has only a sign, in r²SCAN+rVV10, PBEsol and the LDA: 7 changes are off by 132%, 122% and 136% of their mean size (mark 50%); the sign is right in 8, 5 and 7 of 10 (mark 80%). That misses. Scored again afterwards, with each polar cell's own permittivity: 7 changes are off by 62%, 72% and 63% of their mean size; the sign is right in 8, 6 and 7 of 10.", "The permittivity in a field has no check against measurements for such oxides.", "Undoped oxides' soft modes at room temperature, in r²SCAN+rVV10, PBEsol and the LDA: 11 values are off by a mean 17%, 27% and 15%, or with signs −14%, −27% and −9% (mark 15%). That misses.", "Undoped oxides' lattice constants at room temperature, in r²SCAN+rVV10, PBEsol and the LDA: 12 values are off by a mean 0.2%, 0.3% and 1.2%, or with signs −0.2%, −0.3% and −1.2% (mark 0.5%). That passes.", "Undoped oxides' optical permittivity, which for the first method is PBEsol's on its structure, in r²SCAN+rVV10, PBEsol and the LDA: 7 values are off by a mean 15%, 16% and 15%, or with signs 15%, 16% and 15% (mark 10%). That misses.", "Undoped oxides' gaps, mostly optical ones, in HSE06, the dielectric-dependent hybrid, r²SCAN+rVV10, PBEsol and the LDA: 18 values are off by a mean 8%, 6%, 29%, 42% and 40%, or with signs −2.6%, 3.0%, −29%, −42% and −40% (mark 10%); 11 changes are off by 38%, 20%, 38%, 48% and 43% of their mean size (mark 50%); the sign is right in 10, 11, 10, 9 and 10 of 11 (mark 80%). That passes.", "A ferroelectric cell's permittivity is that of one frozen domain. So a dopant or strain that makes it more polar can lower it here, and yet raise it at room temperature, by bringing the Curie point nearer. No such permittivity has a check against measurements.", "A finer k-mesh moved a soft mode's force constant by up to 0.1 eV/Å² in rutile, anatase and SrTiO₃, which is about 3% of a permittivity of 100, and 30% of one of 1,000. Equivalent axes can differ by as much. Four cases were repeated whole on finer meshes, which moved their gaps by under 1%.", "In the first 63 repeats in Quantum ESPRESSO, with other potentials, PBEsol's 1/ε differed by a median 3%. Soft crystals differed more: KTaO₃'s permittivity was about 330 here and 2,500 there, and BaO's 109 and 75.", "A doped cell is one arrangement, and not an average over them. So the arrangement, and the cell's shape, can decide the sign of a change, and of a trend with the share.", "The learned potential slightly favours polar forms. Of the first 135 cells that were searched again from another seed, two ended lower, by 1 and 4 meV per formula unit. "], "doubts": ["Some of these results are doubtful; see the notes after them."], "static_permittivity_along_a_b_c": {"r²SCAN+rVV10": [55.4, 38.4, 49.9]}, "mean_static_permittivity": {"r²SCAN+rVV10": 47.9}, "principal_static_permittivities": {"r²SCAN+rVV10": [33.0, 45.3, 65.3]}, "its_share_of_the_ions'_permittivity": {"r²SCAN+rVV10": [0.27]}, "gap_eV": {"r²SCAN+rVV10": 3.48, "HSE06": 4.53, "dielectric-dependent hybrid": 4.88}, "dielectric-dependent_hybrid's_share_of_exact_exchange": 0.206, "space_group": {"r²SCAN+rVV10": "P1, with a polar distortion", "PBEsol": "P1, with a polar distortion", "LDA": "P1, with a polar distortion"}, "a_b_c_A": {"r²SCAN+rVV10": [4.24, 4.194, 4.238]}, "angles_deg": {"r²SCAN+rVV10": [90.2, 90.1, 89.9]}, "volume_per_formula_unit_A3": {"r²SCAN+rVV10": 75.38}, "mean_polar_shift_of_Zr_along_a_b_c_A": {"r²SCAN+rVV10": [0.006, 0.108, 0.02]}, "polarisation_of_the_ions'_shifts_by_formal_charges_uC_per_cm2": {"r²SCAN+rVV10": 19.2}, "mean_angle_at_the_anions_that_join_octahedra_deg": {"r²SCAN+rVV10": 167.7}, "what_explains_them_in_r²SCAN+rVV10": {"by_element": {"Ba": {"mean_bond_A": 2.859, "shortest_bond_A": 2.398, "coordination": 9.5, "largest_shift_A": 0.76}, "Zr": {"mean_bond_A": 2.094, "shortest_bond_A": 1.875, "coordination": 5.7, "largest_shift_A": 0.24}, "O": {"largest_shift_A": 0.34}}, "framework's_bonds": {"ideal": 46, "lost": 0, "new": 0}, "cations_on_the_sites_beside_each_anion_vacancy": ["Ba Zr"], "valence_edge": {"over_the_mean_potential_at_the_oxygen_cores_eV": 121.88, "elements'_shares": {"O": 0.87, "Ba": 0.08, "Zr": 0.05}}, "conduction_edge": {"over_the_mean_potential_at_the_oxygen_cores_eV": 125.36, "elements'_shares": {"Zr": 0.9, "Ba": 0.06}}}, "changes": {"from": "perovskite BaZrO₃, stress-free", "1000 over the mean static permittivity": {"r²SCAN+rVV10": 0.3, "methods_agree_on_the_sign": "too close to tell"}, "the permittivity between fields of ±1 MV/cm along the most polarisable axis": {"r²SCAN+rVV10": 26.9, "methods_agree_on_the_sign": "no"}, "the gap, in eV": {"r²SCAN+rVV10": -0.26, "dielectric-dependent hybrid": -0.19, "methods_agree_on_the_sign": "yes"}}, "r²SCAN+rVV10_structure": {"cell_A": [[8.481, 0.007, -0.005], [0.007, 8.388, -0.017], [-0.005, -0.017, 8.477]], "fractional_positions": {"Ba": "0.9800 0.0111 0.0189; 0.9859 0.0051 0.4843; 0.0066 0.5091 0.9986; 0.0082 0.5187 0.5080; 0.5154 0.0081 0.0180; 0.5145 0.0017 0.4899; 0.4980 0.5105 0.9964; 0.4974 0.5215 0.5057; 0.2434 0.8311 0.7607", "Zr": "0.2504 0.2482 0.2528; 0.2530 0.2692 0.7473; 0.2500 0.7527 0.2489; 0.7487 0.2605 0.2537; 0.7495 0.2484 0.7505; 0.7511 0.7485 0.2501; 0.7509 0.7526 0.7524", "O": "0.2464 0.2432 0.9953; 0.9986 0.2408 0.2540; 0.2543 0.9985 0.2246; 0.2521 0.2043 0.5055; 0.0051 0.2409 0.7478; 0.2620 0.7065 0.0152; 0.9962 0.7572 0.2318; 0.2455 0.4905 0.2732; 0.2247 0.7620 0.4850; 0.9849 0.7117 0.7640; 0.2682 0.4914 0.7299; 0.7511 0.2397 0.0018; 0.5001 0.2498 0.2476; 0.7476 0.0030 0.2533; 0.7442 0.2515 0.5005; 0.4947 0.2069 0.7552; 0.7718 0.9988 0.7447; 0.7336 0.7595 0.0020; 0.5021 0.7491 0.2639; 0.7540 0.5018 0.2415; 0.7660 0.7465 0.4960; 0.5147 0.7586 0.7246; 0.7292 0.4908 0.7566"}}, "notes_on_the_results": {"doubts": ["In r²SCAN+rVV10 a vibration that carries a dipole is so soft that the static permittivity along a (the most polarisable axis in PBEsol) is uncertain by more than 20%.", "In r²SCAN+rVV10 a field of 1 MV/cm seems to switch the cell to another polarisation or form, which may even lie slightly lower, so the permittivity between the fields includes that jump, and may not be reversible.", "In r²SCAN+rVV10, PBEsol and the LDA the cell is polar, so its permittivity may be a frozen ferroelectric's, and far from that at room temperature."]}, "run_times": ["a search with the learned potential PET-MAD (39 atoms): 306 s on 16 vCPUs (AMD EPYC).", "PBEsol relaxation in VASP, 4 runs (39 atoms): 290 to 1,234 s each on 32 vCPUs (AMD EPYC, Intel Xeon).", "PBEsol forces on displaced atoms in VASP, 13 runs (39 atoms): 1,265 to 2,561 s each on 32 vCPUs (AMD EPYC, Intel Xeon).", "r²SCAN+rVV10 relaxation in VASP, 2 runs (39 atoms): 1,462 to 1,669 s each on 32 vCPUs (Intel Xeon).", "PBEsol permittivity and Born charges by perturbation theory in VASP, 2 runs (39 atoms): 1,198 to 2,335 s each on 32 vCPUs (AMD EPYC, Intel Xeon).", "r²SCAN+rVV10 forces on displaced atoms in VASP, 8 runs (39 atoms): 1,199 to 1,652 s each on 32 vCPUs (AMD EPYC, Intel Xeon).", "r²SCAN+rVV10 relaxation under constant forces in VASP, 7 runs (39 atoms): 1,145 to 3,083 s each on 32 vCPUs (AMD EPYC, Intel Xeon).", "r²SCAN+rVV10 levels on a fine mesh in VASP (39 atoms): 800 s on 32 vCPUs (AMD EPYC).", "PBEsol relaxation under constant forces in VASP, 2 runs (39 atoms): 486 to 613 s each on 32 vCPUs (AMD EPYC).", "PBEsol levels on a fine mesh in VASP, 2 runs (39 atoms): 436 to 684 s each on 32 vCPUs (AMD EPYC, Intel Xeon).", "LDA relaxation in VASP (39 atoms): 318 s on 32 vCPUs (Intel Xeon).", "LDA forces on displaced atoms in VASP, 7 runs (39 atoms): 198 to 1,798 s each on 32 vCPUs (AMD EPYC, Intel Xeon).", "LDA permittivity and Born charges by perturbation theory in VASP (39 atoms): 1,284 s on 32 vCPUs (Intel Xeon).", "LDA relaxation under constant forces in VASP, 2 runs (39 atoms): 411 to 527 s each on 32 vCPUs (AMD EPYC).", "LDA levels on a fine mesh in VASP (39 atoms): 413 s on 32 vCPUs (Intel Xeon).", "HSE06 single point in VASP (39 atoms): 905 s on 32 vCPUs (AMD EPYC).", "dielectric-dependent hybrid single point in VASP (39 atoms): 959 s on 32 vCPUs (AMD EPYC)."]}